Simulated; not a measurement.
{"formula": "La3Ni4Si4", "space_group": "Immm", "property": "Bader charges", "method": {"name": "r²SCAN, with Bader's analysis of the density", "program": "our DFT code", "known_error": "In our tests on over 100 crystals, our DFT code's and VASP's mean charges of an element differed by 0.01 e in the median, and by about 0.3 e at most, in perchlorates, where our DFT code's match a calculation with all the electrons."}, "notes": ["Sites are numbered by element in the order of the structure's list, and are given only where an element's atoms differ by 0.05 e or more.", "A Bader charge is not an oxidation state: in a salt it's usually smaller, and in an alloy it also counts how the atoms share the space.", "Our own script averages the atoms' charges, and gives any maximum of the density on a bond between two like atoms of a non-metal or metalloid to those atoms.", "Electrons between the atoms, as in an electride, count as an atom's unless the density has a maximum there."], "structure": {"cell": {"a": 4.103, "b": 4.214, "c": 23.509}, "sites": [["La", "2a", 0, 0, 0], ["La", "4j", 0.5, 0, 0.1501], ["Ni", "4i", 0, 0, 0.2482], ["Ni", "4j", 0.5, 0, 0.3995], ["Si", "4i", 0, 0, 0.4477], ["Si", "4j", 0.5, 0, 0.2982]], "relaxed_in": "r²SCAN", "starting_structure": "a calculated one from the Materials Project"}, "values": {"mean_charges_e": {"La": 1.51, "Ni": -0.61, "Si": -0.52}, "charges_of_unlike_sites_e": {"Ni1": -0.51, "Ni2": -0.71, "Si1": -0.78, "Si2": -0.26}, "mean_basin_volumes_Å3": {"La": 21.0, "Ni": 16.1, "Si": 18.9}}, "ground_state": {"method": "r²SCAN", "program": "our DFT code", "energy_above_hull_meV_per_atom": 11, "magnetic_order": "none"}, "run_times": {"this_property": ["Our DFT code, r²SCAN single point with Bader charges (11 atoms, 480 k-points): 21 s on 4 vCPUs (AMD EPYC)."]}}